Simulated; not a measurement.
{"formula": "Mg4Ru5P2", "space_group": "Pbam", "property": "Mössbauer parameters", "of": {"nucleus": "99Ru"}, "method": {"name": "r²SCAN", "program": "dft", "known_error": "In our tests its isomer shifts missed 11 measured ones by 0.06 mm/s on average, of a range of 1.9."}, "notes": ["The parameters are for atoms at rest. Velocities are for the γ ray of 89.4 keV. The coupling is eQVzz, for the excited level's tabulated quadrupole moment Q of +231 mb (Stone, IAEA, INDC(NDS)-0833, 2021). A site's number counts its element's sites in the structure's order.", "The isomer shift is against Ru metal, from the density at the nucleus by a straight line that is fitted to the measured shifts of 11 sites. Four of those are complex ions, which we calculated in salts of our own choice. We haven't compared this nucleus's calculated couplings with measured ones."], "values": {"sites": {"Ru1": {"isomer_shift_mm_per_s": -0.48, "quadrupole_coupling_mm_per_s": -0.56, "Vzz_1e21_V_per_m2": -7.27, "asymmetry": 0.74, "Vzz_axis": "at 66° to its shortest bond (to P)"}, "Ru2": {"isomer_shift_mm_per_s": -0.52, "quadrupole_coupling_mm_per_s": -0.34, "Vzz_1e21_V_per_m2": -4.42, "asymmetry": 0.71, "Vzz_axis": "along c"}, "Ru3": {"isomer_shift_mm_per_s": -0.49, "quadrupole_coupling_mm_per_s": 0.36, "Vzz_1e21_V_per_m2": 4.68, "asymmetry": 0.7, "Vzz_axis": "at 51° to its shortest bond (to P)"}}, "mean_isomer_shift_mm_per_s": -0.5}, "structure": {"cell": {"a": 8.893, "b": 11.937, "c": 3.086}, "sites": [["Mg", "4g", 0.0148, 0.3696, 0], ["Mg", "4g", 0.1446, 0.1538, 0], ["Ru", "2b", 0, 0, 0.5], ["Ru", "4h", 0.1584, 0.7828, 0.5], ["Ru", "4h", 0.1804, 0.513, 0.5], ["P", "4g", 0.1763, 0.9211, 0]], "relaxed_in": "r²SCAN", "starting_structure": "a calculated one from the Alexandria database"}, "ground_state": {"method": "r²SCAN", "program": "dft", "energy_above_hull_meV_per_atom": 31, "magnetic_order": "none"}, "notes_on_the_results": {"notes": ["By Löwdin's projections, Ru1's d orbitals hold 7.74 electrons, and dxy + dx²−y² − (dxz + dyz)/2 − dz² is −0.31, with z along the axis of Vzz; Ru2's d orbitals hold 7.80 electrons, and dxy + dx²−y² − (dxz + dyz)/2 − dz² is +0.11, with z along the axis of Vzz; Ru3's d orbitals hold 7.86 electrons, and dxy + dx²−y² − (dxz + dyz)/2 − dz² is +0.09, with z along the axis of Vzz. These counts move charge from anions to cations, so they compare only between sites with like neighbours, and to about 0.03 electron. A positive imbalance makes Vzz more positive, but uneven p orbitals, which aren't counted, often outweigh it."]}, "run_times": {"this_property": ["r²SCAN single point with electric field gradients, 2 runs (22 atoms): 19 s (264 k-points) and 27 s (560 k-points) on 16 vCPUs.", "r²SCAN single point (22 atoms, 264 k-points): 16 s on 16 vCPUs (AMD EPYC).", "Together these used 17 vCPU-minutes."]}}